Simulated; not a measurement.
{"formula": "Ba3Si2P4", "space_group": "C2/c", "property": "lattice thermal conductivity", "of": {"temperature_K": 600}, "method": {"name": "the phonons' Boltzmann equation with three-phonon, four-phonon and isotope scattering, and wave-like tunnelling between branches, on forces from r²SCAN+rVV10", "program": "The DFT code, phono3py 4.13 and FourPhonon 1.3, with our own scripts for the force constants", "known_error": "In our test of r²SCAN near 300 K on 7 crystals with such strongly damped phonons, it was typically a factor of 1.4 from the measured value, and mostly too low."}, "notes": ["The crystal is taken as perfectly ordered, and any mixing of its elements on one kind of site, as in a solid solution, would usually lower the conductivity, and greatly if their masses differ widely.", "The conductivity is a mean over directions, for the perfect lattice as it is at 0 K, whether or not that survives to this temperature.", "The force constants were fitted to the forces in 78 randomly displaced supercells, with Born charges found by perturbation theory with r²SCAN.", "The strongest bonds set the cubic forces' share, which says little of a loosely held atom.", "The carriers' medians are weighted by the heat that each mode carries, and that of the free path needn't be the product of the other two. These medians follow whichever modes still carry the heat, so more scattering can raise them.", "Branches are counted from the lowest at each wavevector.", "The phonons' mesh has 378 wavevectors, and a listed mode's share of the heat is that of all its equivalent wavevectors together. The modes nearest Γ also stand for the longer waves that the mesh misses, so their shares, and those of the lowest frequencies, depend on the mesh. The four-phonon rates are sampled at random, so the lifetime and share of a mode that is scattered mostly that way can be far off.", "Tunnelling between branches is in the conductivity, and is left out of the shares of the heat and of the medians.", "An element's sites are numbered in the order in which the structure lists them.", "Wavevectors q are in the reciprocal axes of the conventional cell. After ≡ comes the shortest equivalent one."], "caution": "Some of these results are doubtful; see the notes after them.", "structure": {"cell": {"a": 9.399, "b": 16.993, "c": 7.53, "beta": 122.49}, "sites": [["Ba", "4e", 0, 0.0559, 0.25], ["Ba", "4e", 0, 0.5641, 0.25], ["Ba", "4e", 0, 0.8068, 0.25], ["Si", "8f", 0.1507, 0.3173, 0.3456], ["P", "8f", 0.2392, 0.4239, 0.256], ["P", "8f", 0.2452, 0.1982, 0.2998]], "relaxed_in": "r²SCAN+rVV10", "starting_structure": "a guess, made by putting other elements into another crystal's structure, and relaxing or resizing it with learned potentials"}, "values": {"conductivity_W_per_m_K": 0.69, "conductivity_by_axis_W_per_m_K": {"a": 0.69, "b": 0.66, "c": 0.65}, "principal_conductivities_W_per_m_K": [0.64, 0.66, 0.79], "isotopically_pure_conductivity_W_per_m_K": 0.7, "conductivity_in_100_nm_grains_W_per_m_K": 0.59, "conductivity_by_axis_within_one_100_nm_grain_W_per_m_K": {"a": 0.61, "b": 0.55, "c": 0.53}, "frequency_below_which_heat_is_carried_in_100_nm_grains_cm-1": {"50%": 52, "90%": 175}, "percent_of_heat_by_the_lowest_three_branches_in_100_nm_grains": 46, "lattice_thermal_diffusivity_mm2_per_s": 0.49, "isochoric_heat_capacity_MJ_per_m3_K": 1.43, "heat_carriers": {"median_free_path_nm": 9.6, "median_speed_km_per_s": 2.0, "median_lifetime_ps": 4.0, "percent_of_heat_capacity_that_carries_half_the_heat": 0.48}, "frequency_below_which_heat_is_carried_cm-1": {"50%": 38, "90%": 130}, "percent_of_heat_by_frequency_cm-1": {"0 to 50": 58, "50 to 100": 29, "100 to 150": 4, "150 to 200": 2, "200 to 250": 2, "250 to 300": 1, "over 300": 4}, "percent_of_heat_by_branch": {"1": 17, "2": 22, "3": 16, "4": 4, "5": 6, "6": 5, "7 to 54": 30}, "modes_that_carry_the_most_heat": [{"branch": 2, "at": "q = (0, 0, 1/9)", "equivalent_wavevectors": 2, "frequency_cm-1": 13, "speed_km_per_s": 2.2, "lifetime_ps": 82, "percent_of_heat": 5.4}, {"branch": 3, "at": "q = (1/7, 0, −1/9)", "equivalent_wavevectors": 2, "frequency_cm-1": 25, "speed_km_per_s": 4.4, "lifetime_ps": 20, "percent_of_heat": 5.2}, {"branch": 3, "at": "q = (0, 1/3, 0)", "equivalent_wavevectors": 2, "frequency_cm-1": 30, "speed_km_per_s": 4.5, "lifetime_ps": 14, "percent_of_heat": 5.1}, {"branch": 2, "at": "q = (1/7, 1/3, −1/9)", "equivalent_wavevectors": 4, "frequency_cm-1": 21, "speed_km_per_s": 2.3, "lifetime_ps": 25, "percent_of_heat": 3.6}, {"branch": 3, "at": "q = (0, 1/3, 1/9)", "equivalent_wavevectors": 4, "frequency_cm-1": 36, "speed_km_per_s": 3.6, "lifetime_ps": 7.9, "percent_of_heat": 2.7}, {"branch": 1, "at": "q = (0, 0, 1/9)", "equivalent_wavevectors": 2, "frequency_cm-1": 12, "speed_km_per_s": 2.0, "lifetime_ps": 46, "percent_of_heat": 2.6}, {"branch": 1, "at": "q = (1/7, 0, −1/9)", "equivalent_wavevectors": 2, "frequency_cm-1": 15, "speed_km_per_s": 2.9, "lifetime_ps": 14, "percent_of_heat": 1.6}, {"branch": 1, "at": "q = (0, 1/3, 1/9)", "equivalent_wavevectors": 4, "frequency_cm-1": 24, "speed_km_per_s": 2.7, "lifetime_ps": 8.1, "percent_of_heat": 1.6}], "heat_capacity_weighted_anharmonic_linewidth_percent_of_frequency": 4.5, "cubic_forces_at_classical_thermal_displacements_percent_of_harmonic": 28, "four_phonon_percent_of_heat_carrying_phonons_scattering": 20, "tunnelling_percent_of_conductivity": 26}, "ground_state": {"method": "r²SCAN+rVV10", "program": "dft", "energy_above_hull_meV_per_atom": 5, "magnetic_order": "none"}, "notes_on_the_results": {"notes": ["The direction of the lowest principal value lies 20° from c.", "The conductivity would be 33% higher without four-phonon scattering, and unchanged in the relaxation-time approximation.", "Our own correction for the longest sound waves, which phono3py's mesh samples poorly, gives 12% of the conductivity.", "The grains' walls are taken to scatter every phonon. The conductivity in grains includes 0.18 W/(m K) of tunnelling, which was calculated again with the walls' scattering added to the modes' widths. The values by axis within one grain include tunnelling.", "Tunnelling isn't calculated again for the mean values without four-phonon scattering and with one isotope of each element, but is held at 0.18 W/(m K).", "By the fitted force constants, the lowest optical mode at Γ is 38 cm⁻¹, with 91% of its kinetic energy on Ba (68% on Ba3 and 13% on Ba2); and the lowest mode of the waves that double the cell, at the zone-boundary point q = (1, 0, 0) ≡ (0, 1, 0), is 32 cm⁻¹, with 95% of its kinetic energy on Ba (89% on Ba3). Under 40 cm⁻¹ the fit can be off by tens of cm⁻¹, and can hide a weak instability. A mode can be low because its atoms are heavy, so these shares needn't show which atom is held most loosely.", "At 600 K its phonons are strongly damped. Heat then also shifts their frequencies, which is left out, and can change the value by a third or more.", "A separate calculation of its harmonic spectrum, by frozen waves, found no imaginary mode at its own wavevectors.", "The remaining notes are on the crystal's structure and ground state.", "At its size, the gap in r²SCAN+rVV10 is typically 20 to 40% too narrow, by our tests, and can be under half the real one."]}, "run_times": {"this_property": ["Drawing of randomly displaced supercells: 2 s on 4 vCPUs (AMD EPYC).", "r²SCAN+rVV10 single point, 82 runs: from 9 s (54 atoms, 4 k-points) to 55 s (90 atoms, 6 k-points) on 16 vCPUs, summing to 26 min.", "r²SCAN DFPT permittivity and Born charges with their ground state (18 atoms, 48 k-points, further k-points of its own for the field's response): 57 s on 16 vCPUs (AMD EPYC).", "phono3py and FourPhonon, phonon Boltzmann transport with three-phonon scattering and randomly sampled four-phonon processes, after a fit of force constants to given forces (18 atoms, 378 three-phonon q-points): 4.7 min on 16 vCPUs (AMD EPYC).", "Together these used 8.5 vCPU-hours."]}}